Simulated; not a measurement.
{"formula": "Pr2Ni2Sn", "space_group": "Immm", "property": "surface energy and work function", "of": {"face": "(0 0 1)", "termination": "Pr, with Ni2Sn at 1.76 Å beneath it as cut"}, "method": {"name": "r²SCAN on a slab", "program": "our DFT code", "known_error": "In our r²SCAN tests, work functions were 0.2 eV too low on average and up to 0.7 (37 faces of 16 crystals), and five elements' mean surface energies within 21% of measurement; compounds' are untested."}, "notes": ["The slab has no spin, so any moment that Ni would take up at the face is left out.", "The surface stress is rough: in our test on one face of a metal, it went from 0.8 to 1.9 N/m with the mesh and the thickness.", "The cut breaks 16.0 Pr–Ni (3.09 Å), 16.0 Pr–Pr (3.70 Å) and 16.0 Pr–Sn (3.39 Å) bonds per nm², for the two new faces together.", "The slab is bare and stoichiometric. A learned potential (PET-OMat) chose its cut and starting positions, from which r²SCAN relaxed it. A reconstruction may have been missed, and no other thickness was tried.", "The values leave out spin–orbit coupling.", "The remaining notes are on the crystal's structure and ground state.", "Pr is calculated as trivalent, with its 4f electrons held in the core, so their moment and levels are left out. Its PAW file is pslibrary's, regenerated with an added f projector that was set by agreement with VASP.", "The ground state's values with spin–orbit coupling are our DFT code's without it, plus the changes that VASP finds in r²SCAN, since our DFT code can't add it with our PAW files that hold 4f electrons in the core."], "structure": {"cell": {"a": 4.351, "b": 5.735, "c": 8.731}, "sites": [["Pr", "4i", 0, 0, 0.2983], ["Ni", "4g", 0, 0.2895, 0], ["Sn", "2b", 0, 0.5, 0.5]], "relaxed_in": "r²SCAN", "starting_structure": "a calculated one from the Materials Project", "slab": {"atoms": 20, "thickness_A": 17.5, "surface_cell": {"a": 4.35, "b": 5.74, "gamma": 90.0}}}, "values": {"surface_energy_J_per_m2": 1.02, "work_function_eV": 2.05, "tensile_surface_stress_averaged_over_directions_N_per_m": 2.2, "outer_atoms_move_out_from_slab_middle_A": {"Pr": -0.17}}, "ground_state": {"method": "r²SCAN", "program": "our DFT code", "energy_above_hull_meV_per_atom": 48, "magnetic_order_without_4f_moments": "none"}, "run_times": {"this_property": ["The learned potential PET-OMat, first guess at the structure, which DFT may not use (5 atoms): 9 s on 4 vCPUs (Intel Xeon).", "The learned potential PET-OMat, screening and relaxations of candidate slabs, 4 runs (at most 112 atoms): from 26 s (1 face) to 85 s (12 faces) on 16 vCPUs, summing to 2.9 min.", "Our DFT code, r²SCAN relaxation in a fixed cell, 6 runs (cell with vacuum): from 24 s (15 atoms, 81 k-points, 5 steps) to 67 s (30 atoms, 35 k-points, 5 steps) on 16 vCPUs (AMD EPYC), summing to 4.6 min.", "Our DFT code, r²SCAN single point, 9 runs: from 14 s (15 atoms, 169 k-points, cell with vacuum) to 91 s (40 atoms, 60 k-points, cell with vacuum) on 16 vCPUs (AMD EPYC), summing to 6.5 min.", "Our DFT code, r²SCAN single point, 2 runs (5 atoms): 36 s (1,700 k-points) and 72 s (1,950 k-points) on 4 vCPUs (AMD EPYC).", "Together these used 3.9 vCPU-hours.", "These runs were for 6 cuts of its faces together."]}}